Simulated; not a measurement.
{"formula": "LuFe4Ge2", "space_group": "Pnnm", "property": "plasma frequency and Fermi velocity", "method": {"name": "r²SCAN", "program": "The DFT code and BoltzTraP2 26.3.1", "known_error": "In our tests on 28 metals, its plasma frequencies missed the measured ones by 13% in the median and were mostly too high, most of all in the magnets Fe and FeSn, at 1.7 and 2.6 times the measured."}, "notes": ["BoltzTraP2 interpolated the bands from 1176 irreducible k-points. The sums over the Fermi surface are at 300 K, without spin–orbit coupling. The plasma frequency is Drude's, unscreened. All electrons are taken to have one mean free path λ, which isn't calculated. Correlations that make electrons heavier are left out.", "These are the figures of the magnetic order that is given, and can change much with that order.", "The remaining notes are on the crystal's structure and ground state.", "r²SCAN puts the magnetic metals Cr, Fe and Co too low in energy beside many of their compounds, so one that has been made can seem unstable, most of all where that element is among its competing phases.", "r²SCAN can give a metal moments that are too large, or that the real one lacks, and can choose the wrong order."], "values": {"plasma_frequency_eV": 3.11, "rms_fermi_velocity_1e5_m_per_s": 3.48, "resistivity_times_mean_free_path_1e-16_ohm_m2": 20.1, "lowest_plasma_frequency_eV": 2.62, "highest_plasma_frequency_eV": 3.46, "resistivity_times_mean_free_path_along_best_axis_1e-16_ohm_m2": 18.6, "resistivity_times_mean_free_path_along_worst_axis_1e-16_ohm_m2": 22.3, "spin_polarisation_of_current_percent": 47}, "structure": {"cell": {"a": 6.634, "b": 7.613, "c": 4.055}, "sites": [["Lu", "2a", 0, 0, 0], ["Fe", "4g", 0.1406, 0.3756, 0], ["Fe", "4g", 0.4375, 0.1474, 0], ["Ge", "4g", 0.2544, 0.6839, 0]], "relaxed_in": "r²SCAN", "starting_structure": "a calculated one from the Materials Project"}, "ground_state": {"method": "r²SCAN", "program": "dft", "energy_above_hull_meV_per_atom": 28, "magnetic_order": "ferromagnetic"}, "notes_on_the_results": {"notes": ["The plasma frequency is 3.46 eV along c, 3.18 along a and 2.62 along b, with a root mean square of 3.11.", "The resistivity times λ is 18.6 × 10⁻¹⁶ Ω m² along c, 19.6 along a and 22.3 along b, with a harmonic mean of 20.1.", "The mean plasma frequency is 2.66 eV for the majority spin and 1.60 eV for the minority spin, which add in squares. In these sums the two spins have 0.20 and 0.24 states per eV and atom, with root-mean-square velocities of 4.41 and 2.43 × 10⁵ m/s. With one relaxation time, the current's spin polarisation is 47%, in favour of the majority spin."]}, "run_times": {"this_property": ["r²SCAN single point with band energies, 11 runs (14 atoms, 448 k-points, spin-polarised): from 38 s (bands at 75 k-points) to 92 s (bands at 294 k-points) on 16 vCPUs (AMD EPYC), summing to 11 min.", "BoltzTraP2, band interpolation and Boltzmann transport, 4 runs (14 atoms, 17 bands): from 5 s (75 irreducible k-points) to 12 s (1,176 irreducible k-points) on 4 vCPUs (AMD EPYC), summing to 28 s.", "Together these used 2.9 vCPU-hours."]}}